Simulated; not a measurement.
{"formula": "Ti3NiIr2Zn2Al", "space_group": "Amm2", "property": "relaxed structure and formation energy", "method": {"name": "r²SCAN", "program": "dft", "known_error": "On magnetic metals in our tests, it missed measured formation enthalpies by 0.08 eV per atom and volumes by 2% on average. Its competing phases and elements may have used any of our builds. Put on one zero, their energies agreed within 0.13 meV per atom in nine of ten, but about one magnetic run in fifty ended in another state."}, "notes": ["A learned potential took the relaxation's first steps, and DFT finished it. No distortion of lower symmetry was looked for, except any that an order of spins or orbitals brings, so the crystal may be unstable against one.", "The values with spin–orbit coupling rest on a further run, with no atom moved and the spins started along c. All the others leave it out.", "The hull is built from a list of measured and predicted phases of these elements, in the same method. Most of those were relaxed by a learned potential and then loosely by DFT, which in a few left the potential's cell as it was.", "In our tests the cohesive energies of 22 transition metals missed by 0.4 eV per atom on average, and a compound carries its elements' errors in proportion.", "The states at the Fermi level are averaged over about 0.1 eV.", "A label such as Ti1 counts that element's sites, in the structure's order.", "Our list of phases has no other structure of this formula, so none was compared."], "caution": "Some of these results are doubtful; see the notes after them.", "structure": {"cell": {"a": 2.938, "b": 12.421, "c": 7.13}, "sites": [["Ti", "2a", 0, 0, 0], ["Ti", "4d", 0, 0.1974, 0.4292], ["Ni", "2a", 0, 0, 0.618], ["Ir", "4e", 0.5, 0.1632, 0.1242], ["Zn", "4e", 0.5, 0.1363, 0.7543], ["Al", "2b", 0.5, 0, 0.3544]], "relaxed_in": "r²SCAN", "before_relaxation": {"source": "a calculated one from the Open Quantum Materials Database", "space_group": "Amm2", "cell": {"a": 2.957, "b": 12.46, "c": 7.161}, "sites": [["Ti", "2a", 0, 0, 0], ["Ti", "4d", 0, 0.1974, 0.4256], ["Ni", "2a", 0, 0, 0.6143], ["Ir", "4e", 0.5, 0.1632, 0.1213], ["Zn", "4e", 0.5, 0.1365, 0.7514], ["Al", "2b", 0.5, 0, 0.3514]]}}, "values": {"formation_energy_eV_per_atom": -0.67, "energy_above_hull_meV_per_atom": 30, "cohesive_energy_eV_per_atom": 5.06, "band_gap_eV": 0.0, "states_at_fermi_level_per_eV_per_atom": 0.65, "unenhanced_sommerfeld_coefficient_mJ_per_K2_per_mol_of_atoms": 1.54, "density_g_per_cm3": 9.5, "volume_Å3_per_atom": 14.46, "magnetic_order": "ferromagnetic", "kind_of_order_is_decided_in_this_method": false, "net_moment_μB_per_formula_unit": 0.19, "formation_energy_with_spin_orbit_eV_per_atom": -0.671, "band_gap_with_spin_orbit_eV": 0.0, "states_at_fermi_level_with_spin_orbit_per_eV_per_atom": 0.64, "dimensions_of_bonding": 3, "is_polar": true, "nearest_neighbours_Å": {"Ni–Al": 2.39, "Ni–Zn": 2.44, "Ir–Al": 2.61, "Ti–Ir": 2.66}, "neighbours": {"Ti1": "4 Ir at 2.66 Å, 1 Ni at 2.72 Å, 4 Zn at 2.85 Å, 2 Al at 2.92 Å and 2 Ti at 2.94 Å", "Ti2": "4 Ir at 2.66 Å, 1 Ni at 2.80 Å, 4 Zn (2 at 2.82 and 2 at 2.85 Å), 2 Al at 2.91 Å and 2 Ti at 2.94 Å", "Ni": "2 Al at 2.39 Å, 4 Zn at 2.44 Å and 3 Ti (1 at 2.72 and 2 at 2.80 Å)", "Ir": "1 Al at 2.61 Å, 6 Ti at 2.66 Å, 2 Zn at 2.66 Å and 2 Ir at 2.94 Å", "Zn": "2 Ni at 2.44 Å, 2 Ir at 2.66 Å, 6 Ti (2 at 2.82 and 4 at 2.85 Å) and 2 Zn at 2.94 Å", "Al": "2 Ni at 2.39 Å, 2 Ir at 2.61 Å, 6 Ti (4 at 2.91 and 2 at 2.92 Å) and 2 Al at 2.94 Å"}, "shortest_distances_of_other_pairs_Å": {"Ni–Ni": 2.94, "Zn–Al": 3.32}, "lowest_mixture_of_other_formulas": [{"formula": "TiIrZn", "space_group": "P-3m1", "share_of_atoms": 0.518, "formation_energy_eV_per_atom": -0.708, "structure_is_from": "OQMD"}, {"formula": "Ni2TiAl", "space_group": "Fm-3m", "share_of_atoms": 0.222, "formation_energy_eV_per_atom": -0.636, "structure_is_from": "the Materials Project"}, {"formula": "Ti13Ir8Al9", "space_group": "R3m", "share_of_atoms": 0.185, "formation_energy_eV_per_atom": -0.921, "structure_is_by_analogy": true}, {"formula": "TiZn2", "space_group": "P6_3/mmc", "share_of_atoms": 0.074, "formation_energy_eV_per_atom": -0.29, "structure_is_from": "the Materials Project"}], "energy_above_that_mixture_meV_per_atom": 30}, "notes_on_the_results": {"notes": ["The formation energy is relative to ω-Ti (lower in r²SCAN than its usual form), ferromagnetic fcc Ni, fcc Ir, hcp Zn and fcc Al.", "The magnetic order is undecided, since the lowest states are too close to rank with confidence. DFT often gives a metal weak moments that the real one lacks, so this one's may not be real."]}, "run_times": {"relaxation_and_ground_state": ["The learned potential PET-OMat, first guess at the structure, which DFT may not use (9 atoms): 12 s on 4 vCPUs (AMD EPYC).", "r²SCAN single point, 6 runs (9 atoms): from 12 s (240 k-points, light settings) to 41 s (384 k-points, spin-polarised, light settings) on 4 vCPUs (AMD EPYC), summing to 2.6 min.", "r²SCAN single point, 8 runs (spin-polarised): from 20 s (18 atoms, 128 k-points, light settings) to 65 s (36 atoms, 60 k-points, light settings) on 16 vCPUs (AMD EPYC), summing to 4.3 min.", "r²SCAN relaxation (9 atoms, 288 k-points, spin-polarised, 5 steps): 20 s on 16 vCPUs (AMD EPYC).", "r²SCAN single point with band energies (9 atoms, 660 k-points, bands at 286 k-points, spin-polarised): 40 s on 16 vCPUs (AMD EPYC).", "r²SCAN single point with density of states (9 atoms, 150 k-points, 1,200-point k-mesh for the density of states, spin-polarised): 26 s on 16 vCPUs (AMD EPYC).", "r²SCAN+SOC single point with density of states (9 atoms, 150 k-points, 1,200-point k-mesh for the density of states): 50 s on 16 vCPUs (AMD EPYC).", "Together these used 1.9 vCPU-hours."]}}